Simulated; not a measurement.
{"formula": "Ge4SeS3", "space_group": "P-1", "property": "a calculation that gave no result", "of": {"calculation": "a search for hops in a learned potential", "settings": {"ion": "Ge", "by": "interstitial"}}, "method": {"name": "a search for hops in a learned potential, for the crystal as relaxed in r²SCAN+rVV10", "program": "UPET 0.3.1, and the DFT code"}, "notes": ["The remaining notes are on the crystal's structure and ground state.", "The gap in r²SCAN+rVV10 is typically 20 to 30% too narrow, by our tests."], "structure": {"cell": {"a": 5.772, "b": 5.772, "c": 11.264, "alpha": 101.97, "beta": 101.65, "gamma": 101.43}, "sites": [["Ge", "2i", 0.114, 0.2517, 0.117], ["Ge", "2i", 0.2436, 0.624, 0.6295], ["Ge", "2i", 0.2426, 0.8628, 0.3712], ["Ge", "2i", 0.3783, 0.2492, 0.8776], ["Se", "2i", 0.2989, 0.2984, 0.3498], ["S", "2i", 0.194, 0.2135, 0.6569], ["S", "2i", 0.2077, 0.6945, 0.1495], ["S", "2i", 0.2967, 0.8087, 0.8512]], "relaxed_in": "r²SCAN+rVV10", "starting_structure": "an ordered model of a disordered alloy, made by putting other elements into a structure from the Materials Project or the Crystallography Open Database and relaxing it with the learned potential PET-OMat"}, "ground_state": {"method": "r²SCAN+rVV10", "program": "dft", "energy_above_hull_meV_per_atom": 27, "magnetic_order": "none"}, "notes_on_the_results": {"notes": ["No barrier is given for interstitial Ge, since the search in the learned potential failed to reach the saddle of a hop that may decide the barrier, and a second search, in PET-OMat, gave no sound path either. So DFT had no sound path to calculate. The search ran in the learned potential PET-MAD, in a supercell of 64 atoms that repeats every 11.5 Å, with the crystal's lattice held. The interstitial and its saddles were then relaxed again in a cell of 320 atoms (18.8 Å), whose energies are given. The potential has no notion of charge. The interstitial can rest in several forms. The lowest turned up only along one of the paths, and is a pair of Ge atoms 2.52 Å apart that share one Ge1 site. Form A, which is 0.19 eV lower, is a pair of Ge atoms 2.46 Å apart that share one Ge4 site. Form B, which is 0.16 eV lower, is a pair of Ge atoms 2.47 Å apart that share one Ge1 site. Form C, which is 0.27 eV lower, is at (0.02, 0.75, 0.53), with 1 Se at 2.61 Å, 2 S at 2.72 to 2.79 Å and 3 Ge at 2.45 to 2.69 Å. Form D, which is 0.14 eV lower, is spread out, with 3 Ge atoms off their sites in place of 2, whose sites span 3.92 Å. Those heights are against the first, which is the lowest in the cell of 64 atoms, but not in a larger one. Energies are counted from the interstitial's lowest form. The interstitial's lowest hops are one from form B to form D, in which 4 atoms move together, by 1.47, 1.29, 1.25 and 0.91 Å, with its saddle at 0.40 eV; one from form C to form C, of 2.80 Å, at 0.40 eV; one from form A to form B, in which 3 atoms move together, by 2.29, 1.47 and 1.20 Å, at 0.47 eV; one from form A to form B, in which 3 atoms move together, by 2.30, 1.53 and 1.22 Å, at 0.52 eV; one from form C to form C, of 3.12 Å, at 0.64 eV. Of 32 candidate hops, 8 were followed to a saddle. As the potential relaxes them, without DFT, the hops that it followed to a saddle cross the crystal along [110] at 0.52 eV, which is at best an upper limit. That figure doesn't count as a value. Halfway along, and roughly relaxed by the potential in the smaller cell, 3 hops whose saddles weren't reached lie at 0.08 eV, 0.20 eV and 0.25 eV. The search broke down there, so that is no result. Their bands had their highest images at 6.96 eV, 16.26 eV and 14.20 eV when given up, which is no result either. The search was then repeated with PET-OMat as the potential. As the potential relaxes them, without DFT, the hops that it followed to a saddle cross the crystal along [110] at 0.44 eV, which is at best an upper limit. That figure doesn't count as a value. Halfway along, and roughly relaxed by the potential in the smaller cell, 2 hops whose saddles weren't reached lie at 0.16 eV and 0.23 eV. The search broke down there, so that is no result. Their bands had their highest images at 9.64 eV and 0.92 eV when given up, which is no result either. Every barrier, place, length and energy here, but the perfect crystal's, comes from structures that the learned potential relaxed and DFT didn't. Fixed settings of the search for hops, unless a run says otherwise: BFGS relaxes the defect's forms to 0.015 eV/Å or for 150 steps, whichever comes first. A band starts with 5 to 9 images between its ends, and has springs of 1 eV/Å² and the improved tangent. FIRE moves it to 0.3 eV/Å or for 25 steps, and then, with its top image climbing and looser limits for the others, to 0.04 eV/Å or for 80 steps. A band that passes a resting place is split there. A top image that hasn't settled is then moved on its own, by BFGS. A hop is given up if its ends relax to other places, if over 0.12 eV/Å is left on its top image, or if an atom jumps over 2.2 Å between images. In a larger cell BFGS relaxes each form and saddle to 0.01 eV/Å or for 110 steps, with a saddle kept from moving along its band. Any band still running 120 minutes into the search is stopped, and so is any relaxation at 180 minutes. Within one search, any second potential only recalculates the energies, with no atom moved, and its figures aren't given here.", "In hindsight, the atoms don't move in step in the hop whose moves are 1.47, 1.29, 1.25 and 0.91 Å, though they're said to move together. At the top of its path, at least one of them has under a third of the fastest one's pace, for the length of its move."]}, "run_times": {"this_calculation": ["The learned potential PET-MAD, relaxations and nudged elastic bands for an interstitial's hops (65 atoms, at least 8 paths, minima and saddles relaxed again with 321 atoms): 41 min on 16 vCPUs (Intel Xeon).", "The learned potential PET-OMat, relaxations and nudged elastic bands for an interstitial's hops (65 atoms, at least 16 paths, minima and saddles relaxed again with 321 atoms): 47 min on 16 vCPUs (AMD EPYC).", "Together these used 23 vCPU-hours."]}}